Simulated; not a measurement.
{"material": "ZrO2 with uncompensated vacancies on 3.12% of the O sites, as a (111) film at -2% biaxial strain", "wanted": "its permittivity, stiffness and piezoelectric constants", "series": ["ZrO2 with n uncompensated anion vacancies, in a cell of 32 formula units, as a (111) film at -2% strain: the number n changes", "Fluorite oxides with 2 uncompensated anion vacancies, in a cell of 32 formula units, as a (111) film at -2% strain: the host changes", "ZrO2 with 2 uncompensated anion vacancies, in a cell of 32 formula units, as a (111) film: the strain changes"], "method": "Plane-wave PAW DFT in our DFT code, at 0 K, in a neutral periodic cell of 32 formula units, Zr32O62, with a smooth cutoff centred at 570 eV (510 in HSE06). Structures were searched with the learned potential PET-MAD, and relaxed on the forces of r²SCAN+rVV10. Vacancies and guest anions are on the lowest sites that a search of each stress-free phase found. The search for the tetragonal phase leans against forms in which Hf and Zr lose their eighth bond, so such a form can lie lower. The film is a bulk cell with no surfaces, whose plane is held at this strain from the same composition's stress-free polar phase (positive is tensile). It can stretch and shear out of that plane. The other phases are clamped to that plane, each in the lowest of the orientations that fit it best. One that wasn't found may last in an orientation that fits less well. Values in r²SCAN, PBEsol and LDA are each relaxed again in that functional, on its own lattice. Gaps are between the last filled and the first empty level on four k-points that include Γ, after a search for lower electronic states, and HSE06's are on the r²SCAN+rVV10 structures. Optical permittivities and Born charges are by perturbation theory, on k-points that our DFT code refines. The ions' harmonic response, the stiffness and the Berry phases are by finite differences on the k-point (¼, ¼, ¼).", "definitions": "Permittivities are relative and at fixed strain, stiffnesses are at fixed field, and piezoelectric constants are the proper ones. All are those of one domain, with no part from moving walls, hopping defects or a change of phase. Axes 1, 2 and 3 are x, y and z, which lie along or near each cell's a, b and c. In the polar phase a is the long axis, and c points along the polarisation as counted from the fluorite structure. The tetragonal phase has a cell like the fluorite's, and its fourfold axis is that of its largest shift, which is usually a. d33f is along the normal of the film, with the plane across it clamped. A mean is a third of the trace. Stiffnesses are the slopes of the stress in the strained state, and C13 is that of σ3. The effective polar frequency is that at which one vibration with all the Born charges' strength would give the ions' part of the permittivity. The shifts are means along axis 3, for a field or a strain along it, and linearity is tested only there. Coordinations are Hoppe's effective ones.", "known_errors": ["Mean errors of r²SCAN+rVV10 against measurements at room temperature, with marks that were set beforehand: monoclinic and polar fluorites' static permittivity, 17% on 4 values (mark 25%); bulk yttria-stabilised zirconia's static permittivity, 21% on 4 values (mark 20%) and 44% on 1 change with doping, which misses; doped tetragonal and cubic films' static permittivity, 41% on 6 values (mark 25%), which misses; yttria-stabilised zirconia's optical permittivity, 9% on 1 value (mark 10%).", "For HfO2 and its alloys alone, the sizes were off by these amounts: static permittivity −31 to +145% (8 values).", "For ZrO2 and its alloys alone, the sizes were off by these amounts: static permittivity −11 to +27% (6 values); optical permittivity +9% (1 value).", "Laboratories differ by up to about half on these permittivities. Stiffnesses, piezoelectric constants, strained films and uncompensated vacancies weren't checked against measurements.", "Against denser k-meshes, in one or two doped cells, the semilocal permittivities, stiffnesses and e33 moved by 0.2% at most, and the shears' e by under 2%, but the one k-point splits tetragonal HfO2's two equal principal values by up to 6%.", "In 16 polar cells VASP, along our DFT code's patterns of shifts, differed on average by 2.9% in the ions' part of ε33, 3.7% in e33 and 0.6% in C33.", "In 3 doped hafnias, the standard deviation between two or three quasi-random arrangements was 0 to 2% in the monoclinic phase's mean static permittivity, 1 to 5% in the polar one's, 18 to 39% in the tetragonal one's and 7 to 43% in e33.", "In 5 doped zirconias, the standard deviation between two or three quasi-random arrangements was 0 to 1% in the monoclinic phase's mean static permittivity, 1 to 10% in the polar one's, 2 to 7% in the tetragonal one's and 3 to 32% in e33."], "phases": {"polar orthorhombic (Pca2₁)": {"mean_static_permittivity": {"r²SCAN+rVV10": 23.8, "r²SCAN": 24.5, "PBEsol": 24.9, "LDA": 23.5}, "static_permittivity_normal_to_the_film": {"r²SCAN+rVV10": 25.2, "r²SCAN": 25.9, "PBEsol": 26.4, "LDA": 24.8}, "static_permittivity_11_22_33": {"r²SCAN+rVV10": [20.7, 24.8, 26.0], "r²SCAN": [21.2, 25.7, 26.6], "PBEsol": [21.9, 26.5, 26.3], "LDA": [20.7, 24.8, 24.9]}, "mean_optical_permittivity": {"r²SCAN+rVV10": 5.51, "r²SCAN": 5.48, "PBEsol": 6.07, "LDA": 6.07}, "e33_C_per_m2": {"r²SCAN+rVV10": -2.7, "r²SCAN": -2.36, "PBEsol": -2.54, "LDA": -2.94}, "e31_C_per_m2": {"r²SCAN+rVV10": -1.2, "r²SCAN": -1.3, "PBEsol": -1.1, "LDA": -0.97}, "e32_C_per_m2": {"r²SCAN+rVV10": -2.04, "r²SCAN": -1.97, "PBEsol": -1.9, "LDA": -1.9}, "e15_C_per_m2": {"r²SCAN+rVV10": -0.13, "r²SCAN": -0.15, "PBEsol": -0.14, "LDA": -0.11}, "e24_C_per_m2": {"r²SCAN+rVV10": 0.73, "r²SCAN": 0.76, "PBEsol": 0.79, "LDA": 0.77}, "d33f_pm_per_V": {"r²SCAN+rVV10": -3.39, "r²SCAN": -3.41, "PBEsol": -3.26, "LDA": -3.25}, "C11_C22_C33_GPa": {"r²SCAN+rVV10": [414, 380, 318], "r²SCAN": [402, 383, 336], "PBEsol": [401, 368, 309], "LDA": [427, 382, 299]}, "C23_C13_C12_GPa": {"r²SCAN+rVV10": [120, 127, 179], "r²SCAN": [123, 124, 171], "PBEsol": [121, 128, 177], "LDA": [124, 139, 195]}, "C44_C55_C66_GPa": {"r²SCAN+rVV10": [91, 102, 138], "r²SCAN": [89, 95, 133], "PBEsol": [84, 96, 131], "LDA": [89, 105, 141]}, "gap_eV": {"r²SCAN+rVV10": 1.67, "r²SCAN": 1.64, "PBEsol": 1.34, "LDA": 1.31, "HSE06": 2.29}, "lattice_constants_A": {"r²SCAN+rVV10": [5.218, 5.025, 5.027], "r²SCAN": [5.231, 5.037, 5.046], "PBEsol": [5.204, 5.015, 5.016], "LDA": [5.164, 4.981, 4.971]}, "what_explains_them_in_r²SCAN+rVV10": {"angles_deg": [88.5, 88.7, 88.7], "volume_per_cation_site_A3": 32.93, "density_g_per_cm3": 6.163, "by_element": {"Zr": {"coordination": 6.5, "bond_A": 2.13, "bader_charge_e": 2.61, "mean_born_charge_e": 5.29, "shift_against_O_pm_per_MV_per_cm": 0.86, "shift_against_O_pm_per_percent_of_strain": -1.78}, "O": {"coordination": 3.4, "bond_A": 2.128, "bader_charge_e": -1.35, "mean_born_charge_e": -2.73}}, "mean_stress_in_the_plane_GPa": -8.4, "anions'_mean_polar_shift_A": 0.327, "vacancies'_and_guest_anions'_sites": [{"what": "anion vacancy", "bonded_sites": ["Zr", "Zr", "Zr", "Zr"], "nearest_vacancy_A": 3.5}, {"what": "anion vacancy", "bonded_sites": ["Zr", "Zr", "Zr", "Zr"], "nearest_vacancy_A": 3.5}], "effective_polar_frequency_per_cm": 326, "ions'_part_of_the_permittivity_33": {"linear": 20.6, "between fields of ±1 MV/cm": 20.6}, "with_the_ions_clamped": {"e33_C_per_m2": 0.66, "C33_GPa": 419}, "ions'_part_of_e33_C_per_m2": {"linear": -3.36, "between strains of ±0.5%": -3.37}}}, "tetragonal (P4₂/nmc)": {"orientation": "It has its fourfold axis at about 55° to the film's normal.", "mean_static_permittivity": {"r²SCAN+rVV10": 35.5, "PBEsol": 37.9, "LDA": 35.6}, "static_permittivity_normal_to_the_film": {"r²SCAN+rVV10": 36.5, "PBEsol": 38.9, "LDA": 38.9}, "static_permittivity's_principal_values": {"r²SCAN+rVV10": [18.0, 40.3, 48.2], "PBEsol": [19.3, 42.6, 51.8], "LDA": [20.3, 41.1, 45.2]}, "mean_optical_permittivity": {"r²SCAN+rVV10": 5.55, "PBEsol": 6.13, "LDA": 6.28}, "gap_eV": {"r²SCAN+rVV10": 1.28, "PBEsol": 0.94, "LDA": 0.77, "HSE06": 1.88}, "lattice_constants_A": {"r²SCAN+rVV10": [5.092, 5.075, 5.176], "PBEsol": [5.08, 5.064, 5.16], "LDA": [5.036, 5.015, 5.073]}, "share_of_Hf_and_Zr_with_eight_bonds_of_those_that_vacancies_allow": {"r²SCAN+rVV10": 1.0, "PBEsol": 1.0, "LDA": 1.0}, "no_value": {"r²SCAN": "It distorted past our own limits for counting it as that phase. It ended 0.30 Å rms from the pure tetragonal phase, with 0 atoms over 0.7 Å from its sites, and 38% of the way to the monoclinic phase."}, "what_explains_them_in_r²SCAN+rVV10": {"angles_deg": [86.4, 88.4, 89.6], "volume_per_cation_site_A3": 33.36, "density_g_per_cm3": 6.084, "by_element": {"Zr": {"coordination": 6.4, "bond_A": 2.146, "bader_charge_e": 2.62, "mean_born_charge_e": 5.32, "shift_against_O_pm_per_MV_per_cm": 0.53}, "O": {"coordination": 3.3, "bond_A": 2.146, "bader_charge_e": -1.35, "mean_born_charge_e": -2.75}}, "mean_stress_in_the_plane_GPa": -2.4, "anions'_mean_tetragonal_shift_along_a_b_c_A": [0.01, 0.0, 0.26], "vacancies'_and_guest_anions'_sites": [{"what": "anion vacancy", "bonded_sites": ["Zr", "Zr", "Zr", "Zr"], "nearest_vacancy_A": 4.4}, {"what": "anion vacancy", "bonded_sites": ["Zr", "Zr", "Zr", "Zr"], "nearest_vacancy_A": 4.4}], "effective_polar_frequency_per_cm": 252, "ions'_part_of_the_permittivity_33": {"linear": 13.4, "between fields of ±1 MV/cm": 13.5}}}, "monoclinic (P2₁/c)": {"not_found": "It relaxed to a structure nearer to the tetragonal phase. It ended 0.27 Å rms from the pure tetragonal phase, with 0 atoms over 0.7 Å from its sites, and 49% of the way to the monoclinic phase."}}, "changes": {"from": "ZrO2 with uncompensated vacancies on 3.12% of the O sites, as a (111) film at 0% biaxial strain", "the polar phase's static permittivity normal to the film": {"r²SCAN+rVV10": 0.0, "r²SCAN": 0.0, "PBEsol": -0.1, "LDA": 0.0, "methods_agree_on_the_sign": "too close to tell"}, "the polar phase's e33, in C/m²": {"r²SCAN+rVV10": -0.68, "r²SCAN": -0.55, "PBEsol": -0.62, "LDA": -0.77, "methods_agree_on_the_sign": "yes"}, "the polar phase's d33 with its plane clamped, in pm/V": {"r²SCAN+rVV10": -1.2, "r²SCAN": -1.19, "PBEsol": -1.22, "LDA": -1.34, "methods_agree_on_the_sign": "yes"}, "the tetragonal phase's static permittivity normal to the film, with its fourfold axis at about 55° to the film's normal": {"r²SCAN+rVV10": -14.1, "PBEsol": -14.7, "LDA": -3.2, "methods_agree_on_the_sign": "yes"}}, "r²SCAN+rVV10_structure_of_the_polar_phase": {"cell_A": [[10.435, 0.126, 0.127], [0.109, 10.049, 0.127], [0.109, 0.126, 10.053]], "fractional_positions": {"Zr": "0.9836 0.9939 0.9974; 0.9837 0.9915 0.5006; 0.0171 0.7569 0.7511; 0.0160 0.7585 0.2502; 0.9848 0.4919 0.0003; 0.9845 0.4914 0.4984; 0.0156 0.2570 0.7515; 0.0158 0.2580 0.2507; 0.7621 0.9887 0.7506; 0.7656 0.9898 0.2500; 0.7367 0.7610 0.9976; 0.7344 0.7603 0.5057; 0.7656 0.4892 0.7485; 0.7650 0.4905 0.2495; 0.7335 0.2605 0.0006; 0.7342 0.2585 0.5004; 0.4841 0.9923 0.9987; 0.4843 0.9931 0.4998; 0.5173 0.7577 0.7502; 0.5176 0.7589 0.2515; 0.4849 0.4938 0.9992; 0.4854 0.4929 0.4991; 0.5167 0.2590 0.7525; 0.5154 0.2586 0.2502; 0.2649 0.9895 0.7489; 0.2652 0.9891 0.2491; 0.2336 0.7597 0.0004; 0.2339 0.7596 0.4994; 0.2657 0.4888 0.7488; 0.2652 0.4898 0.2489; 0.2339 0.2600 0.0007; 0.2338 0.2597 0.4996", "O": "0.8770 0.8510 0.6319; 0.8704 0.8525 0.3745; 0.8817 0.8508 0.1153; 0.9343 0.5880 0.8155; 0.8132 0.5827 0.5624; 0.9361 0.5848 0.3106; 0.8128 0.5867 0.0630; 0.8703 0.3535 0.8750; 0.8814 0.3505 0.6244; 0.8693 0.3531 0.3751; 0.8812 0.3535 0.1245; 0.9351 0.0806 0.8083; 0.8108 0.0817 0.5584; 0.9365 0.0841 0.3111; 0.8137 0.0882 0.0660; 0.6190 0.8968 0.8667; 0.6206 0.8953 0.3804; 0.6323 0.8967 0.1239; 0.6921 0.6669 0.8092; 0.5632 0.6649 0.5628; 0.6862 0.6630 0.3130; 0.5625 0.6661 0.0579; 0.6193 0.3976 0.8738; 0.6313 0.3953 0.6242; 0.6182 0.3936 0.3740; 0.6310 0.3967 0.1246; 0.6875 0.1656 0.8155; 0.5651 0.1585 0.5685; 0.6863 0.1619 0.3142; 0.5623 0.1633 0.0623; 0.3680 0.8545 0.8752; 0.3857 0.8550 0.6246; 0.3698 0.8532 0.3751; 0.3818 0.8526 0.1243; 0.4374 0.5828 0.8093; 0.3134 0.5863 0.5629; 0.4360 0.5859 0.3106; 0.3134 0.5866 0.0636; 0.3693 0.3536 0.8754; 0.3823 0.3521 0.6234; 0.3695 0.3544 0.3750; 0.3812 0.3530 0.1241; 0.4343 0.0863 0.8128; 0.3119 0.0865 0.5644; 0.4363 0.0850 0.3110; 0.3136 0.0860 0.0638; 0.1134 0.8916 0.8735; 0.1321 0.8948 0.6242; 0.1184 0.8952 0.3737; 0.1314 0.8964 0.1240; 0.1885 0.6618 0.8144; 0.0616 0.6630 0.5622; 0.1863 0.6631 0.3146; 0.0638 0.6617 0.0643; 0.1183 0.3948 0.8733; 0.1312 0.3945 0.6245; 0.1185 0.3946 0.3731; 0.1318 0.3960 0.1246; 0.1854 0.1607 0.8159; 0.0621 0.1617 0.5627; 0.1875 0.1630 0.3133; 0.0619 0.1653 0.0619"}}, "run_times": ["one phase's search with PET-MAD, and its r²SCAN+rVV10 relaxations in our DFT code, 3 runs (96 atoms): 53 to 91 s each on 4 vCPUs (AMD EPYC).", "r²SCAN+rVV10 single points in our DFT code with a vacancy on each distinct site, and relaxations with steps from PET-MAD, 6 runs (94 to 95 atoms): 290 to 2,076 s each on 4 vCPUs (AMD EPYC).", "one phase's r²SCAN+rVV10 relaxations in our DFT code as a clamped film, with starts and steps from PET-MAD, 3 runs (94 atoms): 604 to 678 s each on 8 vCPUs (AMD EPYC, Intel Xeon).", "r²SCAN+rVV10 relaxations and responses to fields and strains, for 2 phases, in our DFT code (94 atoms): 2,045 s on 16 vCPUs (AMD EPYC).", "the phases relaxed again in r²SCAN, in our DFT code, with steps from PET-MAD (94 atoms): 772 s on 8 vCPUs (AMD EPYC).", "r²SCAN relaxations and responses to fields and strains, for 1 phase, in our DFT code (94 atoms): 1,035 s on 16 vCPUs (AMD EPYC 9755).", "the phases relaxed again in PBEsol, in our DFT code, with steps from PET-MAD (94 atoms): 225 s on 8 vCPUs (AMD EPYC).", "PBEsol relaxations and responses to fields and strains, for 2 phases, in our DFT code (94 atoms): 1,002 s on 16 vCPUs (AMD EPYC).", "the phases relaxed again in LDA, in our DFT code, with steps from PET-MAD (94 atoms): 331 s on 8 vCPUs (Intel Xeon).", "LDA relaxations and responses to fields and strains, for 2 phases, in our DFT code (94 atoms): 1,883 s on 16 vCPUs (Intel Xeon).", "HSE06 single points in our DFT code, with a search for lower electronic states (94 atoms): 1,847 s on 16 vCPUs (Intel Xeon)."]}